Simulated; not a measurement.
{"formula": "Zr2Cu2Ga", "space_group": "Immm", "property": "magnetic ordering temperature, exchange couplings and magnons", "method": {"name": "r²SCAN linear response, with a classical Monte Carlo", "program": "The DFT code and UppASD 6.0.2"}, "notes": ["The spins are turned slightly, with all the electrons free to relax, and the energy is mapped on E = −Σ J e·e over pairs of unit vectors, so a positive J favours parallel spins.", "The model leaves out anisotropy, which can hold a collinear order against a small gain.", "The Curie–Weiss temperature is much rougher than an ordering temperature, and can have the wrong sign where couplings compete.", "A coupling's neighbours are the number of such pairs that an atom of its first site has, on average.", "The remaining notes are on the crystal's structure and ground state.", "r²SCAN can give a metal moments that are too large, or that the real one lacks, and can choose the wrong order."], "caution": "Some of these results are doubtful; see the notes after them.", "values": {"curie_temperature_K": null, "mean_field_temperature_K": null, "curie_weiss_temperature_K": 157, "model_keeps_the_order": false, "magnon_bandwidth_meV": null, "mean_spins_with_what_they_induce_μB": {"Zr": 0.54}, "chief_couplings": [{"pair": "Zr–Zr", "distance_Å": 3.22, "neighbours": 1, "J_meV": 26.6}, {"pair": "Zr–Zr", "distance_Å": 3.4, "neighbours": 4, "J_meV": 4.4}, {"pair": "Zr–Zr", "distance_Å": 3.97, "neighbours": 2, "J_meV": -1.5}, {"pair": "Zr–Zr", "distance_Å": 5.19, "neighbours": 8, "J_meV": 0.6}, {"pair": "Zr–Zr", "distance_Å": 6.56, "neighbours": 4, "J_meV": 0.8}, {"pair": "Zr–Zr", "distance_Å": 6.61, "neighbours": 4, "J_meV": -1.1}]}, "structure": {"cell": {"a": 3.969, "b": 5.283, "c": 8.018}, "sites": [["Zr", "4i", 0, 0, 0.2989], ["Cu", "4g", 0, 0.2717, 0], ["Ga", "2b", 0, 0.5, 0.5]], "relaxed_in": "r²SCAN", "starting_structure": "a calculated one from the Alexandria database"}, "ground_state": {"method": "r²SCAN", "program": "dft", "energy_above_hull_meV_per_atom": 85, "magnetic_order": "ferromagnetic", "kind_of_order_is_decided_in_this_method": false}, "notes_on_the_results": {"notes": ["In this calculation it is a metal.", "All of one atom's couplings add up to: Zr +40.5 meV. The model fades them out between 12 and 24 Å, and each sum is of the faded ones, though the chief couplings are given whole.", "Cooled in UppASD, the model ends in a spiral with a period of about 32 Å, 0.31 meV per spin below this order. That gain is 1.5% of the cooled state's energy. In that state the Zr–Zr pairs at 3.40 Å that are parallel in this order have a mean cosine of +0.87, and the Zr–Zr pairs at 6.61 Å that are parallel in this order have a mean cosine of +0.50.", "In a classical Monte Carlo (UppASD) the cooled state orders at 64 K, against 159 K in mean field. Since that state isn't the collinear order that was calculated, neither of its temperatures is given as a value. Couplings from small turns may not hold so far from the calculated order, so they suggest only that turning some spins would lower it. Moments this small change their size as they turn, which the model leaves out, so the temperatures may be wrong by a factor of two or more.", "The response is on a k-mesh of 1,080 points, with a smearing of 0.1 eV.", "A metal's distant couplings converge slowly. In our test on 142 metals of up to 16 atoms, by the force theorem, a k-mesh 1.5 times as fine, with the couplings faded out by 36 Å, changed the mean-field temperature by a median 1%. It changed those stiffnesses and magnon speeds that we would give as values by a median 3%, and one in ten by over 14%, and it reversed the order's stability against small turns in 9 of the metals.", "The remaining notes are on the crystal's structure and ground state.", "The magnetic order is undecided, since the lowest states are too close to rank with confidence."]}, "run_times": {"this_property": ["r²SCAN single point (5 atoms, 192 k-points, spin-polarised, light settings): 8 s on 4 vCPUs (Intel Xeon).", "r²SCAN single point with exchange couplings (5 atoms, 1,080 k-points, spin-polarised): 16 min on 8 vCPUs (Intel Xeon).", "UppASD, classical Heisenberg Monte Carlo temperature scan with the model's ground state (2 spins and 1,380 couplings per cell, supercells of some thousands of spins): 6.6 min on 4 vCPUs (AMD EPYC).", "Together these used 2.6 vCPU-hours."]}}